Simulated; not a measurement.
{"formula": "AgBiSCl2", "space_group": "Cmcm", "property": "Seebeck coefficient against doping and temperature", "of": {"carriers": "electrons"}, "method": {"name": "Boltzmann equation at a constant relaxation time, on r²SCAN's bands with spin–orbit coupling", "program": "The DFT code and BoltzTraP2 26.3.1", "known_error": "In our tests on 18 doped crystals with gaps under 1 eV in r²SCAN, it missed 76 measured coefficients by 24 μV/K in the median, and nine in ten by under 100. Our checks add no k-points between the lines that a note describes, so a value can occasionally be off by several times what they show, above all where many bands cross near an edge, as in a supercell."}, "notes": ["Each mass is that of one parabolic band with as many electrons and the same conductivity or Seebeck coefficient. Those are of the electrons alone, and count the undoped crystal's own among them.", "While one sign of carrier conducts, the coefficient depends on how the relaxation time changes with energy, and not on its length. The second set of values has scattering in proportion to the density of states, which in doped crystals missed measurements by more, nearly always falling short, and sometimes had the wrong sign.", "The highest power factor is sought among the dopings of 10¹⁷ to 10²¹ per cm³ that give the coefficient the carriers' own sign, and leave the Fermi level within 0.5 eV of the gap.", "Doping only moves the Fermi level in the static crystal's bands, which is crude at 10²¹ per cm³. Phonon drag and polarons are left out, and whether the crystal can be so doped or so heated isn't calculated.", "The remaining notes are on the crystal's structure and ground state.", "r²SCAN puts Cu's and Ag's filled d levels too high, so such a compound's gap is typically 1 to 2 eV too narrow, and can close.", "With spin–orbit coupling a gap in r²SCAN is usually too narrow, so it needn't be nearer the real one than the gap without."], "caution": "Some of these results are doubtful; see the notes after them.", "values": {"net_doping_per_cm3": [1e+18, 1e+19, 1e+20, 1e+21], "seebeck_coefficient_microvolt_per_K": {"300 K": [-508, -311, -131, -26], "600 K": [-589, -392, -200, -53], "900 K": [-412, -434, -245, -79]}, "seebeck_coefficient_with_scattering_by_density_of_states_microvolt_per_K": {"300 K": [-465, -269, -93, -13], "600 K": [-543, -346, -155, -24], "900 K": [-488, -390, -198, -43]}, "seebeck_coefficient_by_axis_microvolt_per_K": {"a": {"300 K": [-511, -314, -135, -32], "600 K": [-596, -399, -207, -61], "900 K": [-573, -447, -254, -87]}, "b": {"300 K": [-494, -296, -107, -44], "600 K": [-582, -390, -206, -76], "900 K": [271, -412, -270, -117]}, "c": {"300 K": [-502, -306, -124, 7], "600 K": [-571, -374, -179, -3], "900 K": [-185, -398, -212, -26]}}, "conductivity_over_relaxation_time_1e18_per_ohm_m_s": {"300 K": [0.043, 0.42, 4.0, 23], "600 K": [0.036, 0.36, 3.4, 22], "900 K": [0.051, 0.31, 2.9, 20]}, "conductivity_over_relaxation_time_by_axis_1e18_per_ohm_m_s": {"a": {"300 K": [0.088, 0.88, 8.4, 55], "600 K": [0.078, 0.78, 7.4, 53], "900 K": [0.1, 0.69, 6.6, 50]}, "b": {"300 K": [0.0037, 0.036, 0.31, 2.5], "600 K": [0.0028, 0.028, 0.26, 2.3], "900 K": [0.0097, 0.026, 0.24, 2.2]}, "c": {"300 K": [0.036, 0.36, 3.3, 11], "600 K": [0.028, 0.28, 2.6, 9.9], "900 K": [0.042, 0.21, 2.0, 8.8]}}, "undoped_seebeck_coefficient_microvolt_per_K": {"600 K": -261, "900 K": -168}, "undoped_seebeck_coefficient_with_scattering_by_density_of_states_microvolt_per_K": {"600 K": -542, "900 K": -402}, "undoped_seebeck_coefficient_by_axis_microvolt_per_K": {"a": {"600 K": -758, "900 K": -536}, "b": {"600 K": 765, "900 K": 529}, "c": {"600 K": 76, "900 K": 165}}, "undoped_conductivity_over_relaxation_time_1e18_per_ohm_m_s": {"600 K": 0.001, "900 K": 0.037}, "undoped_conductivity_over_relaxation_time_by_axis_1e18_per_ohm_m_s": {"a": {"600 K": 0.0016, "900 K": 0.059}, "b": {"600 K": 0.00043, "900 K": 0.013}, "c": {"600 K": 0.0011, "900 K": 0.038}}, "undoped_carriers_of_each_sign_per_cm3": {"600 K": 1.9e+16, "900 K": 7.9e+17}, "fermi_level_above_the_conduction_band_bottom_eV": {"300 K": [-0.09, -0.03, 0.05, 0.26], "600 K": [-0.24, -0.12, 0.02, 0.26], "900 K": [-0.38, -0.23, -0.04, 0.24]}, "conductivity_mass_in_electron_masses": {"300 K": [0.66, 0.67, 0.71, 1.2], "600 K": [0.78, 0.78, 0.82, 1.3], "900 K": [0.92, 0.92, 0.96, 1.4]}, "seebeck_mass_in_electron_masses": {"300 K": [1.1, 1.1, 1.1, 0.86], "600 K": [1.1, 1.1, 1.0, 0.9], "900 K": [1.0, 1.0, 1.0, 0.92]}, "highest_power_factor_over_relaxation_time_1e10_W_per_m_K2_s": {"300 K": 6.9, "600 K": 14, "900 K": 20}, "doping_at_that_power_factor_per_cm3": {"300 K": 8e+19, "600 K": 2e+20, "900 K": 3e+20}, "seebeck_coefficient_at_that_power_factor_microvolt_per_K": {"300 K": -150, "600 K": -167, "900 K": -171}, "gap_of_these_bands_eV": 0.92}, "structure": {"cell": {"a": 4.022, "b": 13.846, "c": 8.741}, "sites": [["Ag", "4a", 0, 0, 0], ["Bi", "4c", 0, 0.2911, 0.25], ["S", "4c", 0, 0.9186, 0.25], ["Cl", "8f", 0, 0.3427, 0.5614]], "relaxed_in": "r²SCAN", "starting_structure": "a measured one from the Crystallography Open Database"}, "ground_state": {"method": "r²SCAN", "program": "dft", "energy_above_hull_meV_per_atom": 0, "magnetic_order": "none"}, "notes_on_the_results": {"notes": ["The undoped crystal's own electrons and holes change the coefficient by 10 μV/K or more up to 10¹⁸ per cm³ at 900 K, and the second set's often at heavier doping and lower temperature too. Those values hang on the gap, and on giving electrons and holes the same relaxation time. r²SCAN usually makes a gap too narrow. HSE06 gives these bands a gap of 1.55 eV.", "The bands have a gap of 0.92 eV, against a gap of 1.32 eV without spin–orbit coupling.", "Within 0.3 eV of their bottom, the conduction bands have minima at the zone-boundary point k = (0, 1, 0) (one valley). Here k is in the reciprocal axes of the conventional cell. Valleys with a barrier of under 15 meV between them count as one. Where two bands cross, the interpolation can make the crossing look like a valley.", "The sums count the calculated bands' states within 1.2 eV of the band edges, with BoltzTraP2's limit on the Fermi function's argument (fd._FD_XMAX) set to 60. For the second set, our script finds the mean squared velocity at each energy in bins of 0.005 meV, on up to eight randomly shifted k-meshes.", "BoltzTraP2 interpolated the bands from 601 k-points that symmetry leaves distinct, and misses further points near the edges by about 1 meV. The crystal's lattice planes lie up to 8.7 Å apart, so each k-point near a band edge was put on a line of 12 across the zone, at right angles to those planes. As a check, the sums were repeated with lines of half as many, and with a Fourier series that is smoother from one line to the next, each time with other random shifts. That changes the given tables of Seebeck coefficients and conductivities by 5% or less, with a coefficient's size taken as at least 86 μV/K and at most 500.", "The undoped values hang on the gap, and the coefficient above all on the assumption that electrons and holes have the same relaxation time. At 600 K they hold only for a perfect crystal, since a real one's defects can outnumber so few carriers. At 300 K so few carriers cross the gap that they aren't given.", "The values without an axis are for grains of all orientations side by side. It can conduct under 5% as well along b as it does at best, so the coefficient there is of little use, and a few carriers of the other sign can set it."]}, "run_times": {"this_property": ["r²SCAN+SOC single point with band energies, 3 runs (10 atoms, 40 k-points): from 13 s (bands at 40 k-points) to 34 s (bands at 63 k-points) on 16 vCPUs (Intel Xeon), summing to 81 s.", "r²SCAN+SOC single point with band energies, 2 runs (10 atoms, 40 k-points): 74 s (bands at 184 k-points) and 78 s (bands at 183 k-points) on 16 vCPUs (Intel Xeon).", "BoltzTraP2, band interpolation and Boltzmann transport, 3 runs (10 atoms, 4 bands): from 8 s (395 irreducible k-points) to 12 s (601 irreducible k-points) on 4 vCPUs (AMD EPYC), summing to 29 s.", "BoltzTraP2, band interpolation and search for valleys (10 atoms, 4 bands, 240 irreducible k-points): 3 s on 4 vCPUs (Intel Xeon).", "Together these used 64 vCPU-minutes."]}}